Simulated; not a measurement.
{"stack_from_the_bottom_up": "Mo(110) | 3 atomic planes of Ta-terminated rock-salt TaN(111) | W(110)", "subject": "The electrical resistance and the adhesion of a thin crystalline layer between two conductors, as at the floor of a via in a chip's wiring.", "series": ["Mo(110) | 3 atomic planes of Ta-terminated rock-salt TaN(111) | another conductor (what changes is that conductor, and with it the match of the lattices)", "W(110) | 3 atomic planes of Ta-terminated rock-salt TaN(111) | another conductor (what changes is that conductor, and with it the match of the lattices)"], "method": {"structure": "Plane-wave PAW r²SCAN in our DFT code, at 0 K, with a smooth cutoff centred on 510 eV and no spin–orbit coupling. The slab has 75 atoms and 42 Å², with vacuum beyond it and a dipole correction. Its crystals share one plane lattice, at which each bulk was relaxed along the normal. Each lead's outer planes keep that bulk's spacing, and the upper ones move as one block. The rest was relaxed with 20 k-points in the plane and 0.2 eV of Gaussian smearing, without spin.", "search": "The learned potentials PET-MAD-XS and PET-MAD proposed forms, in 360 relaxations and short anneals. Those varied each crystal's translation and twin, and the number of each lead's atoms at its face (by whole formula units), which come from or go to its bulk. 2 of 2 independent searches ended within 0.01 J/m² of PET-MAD's lowest. r²SCAN relaxed 3 forms, and the lowest that kept both leads' crystals whole is given. The faces, their terminations and orientation, and the repeat were chosen, and not searched. The interfaces were kept sharp, so mixing and reaction weren't tried. A separate search, which let N move, follows the structure.", "resistance": "Landauer transmission at zero bias between two semi-infinite perfect crystals, from plane-wave PAW DFT in our DFT code, in r²SCAN, PBEsol, LAK (the meta-GGA of Lebeda, Aschebrock and Kümmel) and PBEsol+SOC (with spin–orbit coupling), all on one structure. The junction's potential comes from a slab of 135 atoms, with about 15 Å or more of each crystal, k-points that span 38 Å or more, a Gaussian smearing of 0.1 eV and no search for lower electronic states. Each crystal's potential comes from a bulk run of its own. The plane waves fade out smoothly around 510 eV in r²SCAN, 480 eV in PBEsol, 570 eV in LAK and 480 eV in PBEsol+SOC. The conductance per area, G, is averaged over the electrons' energies at 300 K, with the atoms at rest, and is summed over 110 inequivalent k-points in r²SCAN, on a fixed mesh of 18×12. With G₁ and G₂ the perfect crystals' ballistic conductances, the specific resistance is 1/G − (1/G₁ + 1/G₂)/2, a formula that takes the arriving electrons' directions to be randomised. 1 fΩ m² is 10⁻¹⁵ Ω m².", "adhesion": "The work of adhesion parts two materials. A bare lead is left with a perfect, pure face, for which any atoms come from or go to its bulk, and a film stays on its other side. Each half keeps the stack's plane lattice, and was shaken and relaxed by r²SCAN, with no search for reconstructions. The energies are single points with 40 k-points and 0.15 eV of smearing, extrapolated to none, each with a search for lower electronic states, which tries other magnetic orders in r²SCAN only. PBEsol and RPBE use r²SCAN's structures, scaled evenly to their own mean volume of the two leads."}, "checks_and_errors": {"resistance": "This method missed its lab check. On sharp joins of 27 pairs of elemental metals, the main method differed from the resistances measured in cold, mostly sputtered multilayers by a factor of 1.8 on average, with 16 too high, and several off by over threefold. A magnet counted by a quarter of the sum of its two spins' resistances. Without the 4 pairs that mix most in those samples the mean factor was 1.6. Where two pairs' measurements differ by over 75%, it ordered them rightly 83% of the time. Through a layer of h-BN it was many orders of magnitude under the one measurement, whose transferred sheet may not have been in clean contact. We found no usable measurement for a conducting liner, a residue or a compound's join. As a second code, SIESTA with TBtrans repeated 88 of our smaller junctions in PBEsol, on the same structures and by the same formula. Of those, 53 had a liner or residue, and 81 were drawn at random. It gave no result on 2 more. It hadn't finished 2 more. Our DFT code's whole resistance differed from SIESTA's by a median 1.9%, and by at most 17%.", "adhesion": "Works of adhesion missed our lab check, on 12 similar pairs, nearly all with Cu. Clean cells at 0 K differed from the measurements, most of which were made hot, by 99% of their size on average (10 too high).", "our_tests_of_these_stacks": "In 12 stacks, longer leads with refined k-points moved the resistance by under 4%, but by 9% through graphene. In eight, denser k-points moved the work by under 1%. Relaxing 4 Å more of each lead moved the work by up to 3%, and the resistance by up to 4% in six joins and by 5, 9 and 21% through three crystalline films. In 11 such stacks drawn at random, a search of twice the effort from another seed found a form over 0.01 J/m² lower once, by 0.08 J/m². The match matters more: Mo(001) | TiN(001) | Mo(001) had about three times the resistance and twice the adhesion with Mo[100] along TiN[110], atom for atom, as with their cube axes aligned, at 8:9 cells.", "limits": "The film has no vacancies or grain boundaries, and its atoms are at rest, so it lacks a real film's own resistivity, and its resistance needn't rise with its thickness. A real liner is often amorphous, off its formula or oxidised. A small repeat has no widely spaced misfit dislocations, and fixes the crystals' orientation and strain. The given work keeps TaN's Ta face ideal, both in the stack and bare, though the bare face is only a local minimum. "}, "layers_in_r²SCAN": {"lower Mo": {"crystal": "bcc", "surface_cells": 6, "principal_strains_in_the_plane_percent": [0.1, -0.2], "strain_along_the_normal_percent": 0.1}, "TaN": {"crystal": "rock salt", "surface_cells": 5, "principal_strains_in_the_plane_percent": [1.1, -0.6], "height_from_its_lowest_atom_to_its_highest_A": 2.68, "mean_and_largest_distance_of_an_atom_from_its_crystal's_site_A": [0.1, 0.18], "least_angle_between_its_closest_rows_of_metal_atoms_and_those_of_the_crystal_below_deg": 19}, "upper W": {"crystal": "bcc", "surface_cells": 6, "principal_strains_in_the_plane_percent": [-0.5, -0.8], "strain_along_the_normal_percent": 0.5, "least_angle_between_its_closest_rows_of_metal_atoms_and_those_of_the_crystal_below_deg": 19}, "atoms_added_to_the_lower_and_the_upper_lead's_perfect_face": [0, 0]}, "resistance": {"by_method": {"r²SCAN": {"specific_resistance_fOhm_m2": 2.1, "conductance_per_fOhm_m2": 0.3195, "perfect_crystal's_ballistic_conductance_per_fOhm_m2": {"lower Mo": 1.17, "upper W": 0.826}, "percent_of_channels_reflected": {"lower Mo": 72.8, "upper W": 61.3}, "percent_that_must_reflect_for_want_of_a_channel_at_the_same_wavevector_of_this_cell": {"lower Mo": 32.0, "upper W": 4.0}, "change_in_the_resistance_on_every_other_k_point_percent": -2.0}, "PBEsol": {"specific_resistance_fOhm_m2": 1.94, "conductance_per_fOhm_m2": 0.3441, "perfect_crystal's_ballistic_conductance_per_fOhm_m2": {"lower Mo": 1.22, "upper W": 0.9}, "percent_of_channels_reflected": {"lower Mo": 71.8, "upper W": 61.8}, "percent_that_must_reflect_for_want_of_a_channel_at_the_same_wavevector_of_this_cell": {"lower Mo": 30.0, "upper W": 5.0}, "change_in_the_resistance_on_every_other_k_point_percent": -3.3}, "LAK": {"specific_resistance_fOhm_m2": 2.36, "conductance_per_fOhm_m2": 0.2851, "perfect_crystal's_ballistic_conductance_per_fOhm_m2": {"lower Mo": 1.11, "upper W": 0.713}, "percent_of_channels_reflected": {"lower Mo": 74.3, "upper W": 60.0}, "percent_that_must_reflect_for_want_of_a_channel_at_the_same_wavevector_of_this_cell": {"lower Mo": 38.0, "upper W": 4.0}, "change_in_the_resistance_on_every_other_k_point_percent": -1.2}, "PBEsol+SOC": {"specific_resistance_fOhm_m2": 2.12, "conductance_per_fOhm_m2": 0.3126, "perfect_crystal's_ballistic_conductance_per_fOhm_m2": {"lower Mo": 1.2, "upper W": 0.759}, "percent_of_channels_reflected": {"lower Mo": 74.0, "upper W": 58.8}, "percent_that_must_reflect_for_want_of_a_channel_at_the_same_wavevector_of_this_cell": {"lower Mo": 38.0, "upper W": 1.0}, "change_in_the_resistance_on_every_other_k_point_percent": 0.7}}, "range_across_methods_as_percent_of_their_mean": 19.5, "what_it_adds_to_a_via_of_10_by_10_nm_in_r²SCAN_ohm": 21.0}, "adhesion": {"lower Mo | TaN": {"work_of_adhesion_J_m2": {"r²SCAN": 5.19, "PBEsol": 5.35, "RPBE": 4.53}, "work_functions_of_the_parted_faces_in_r²SCAN_eV": {"lower half": 4.52, "upper half": 4.96}}, "TaN | upper W": {"work_of_adhesion_J_m2": {"r²SCAN": 5.54, "PBEsol": 5.63, "RPBE": 4.84}, "work_functions_of_the_parted_faces_in_r²SCAN_eV": {"lower half": 4.96, "upper half": 4.86}}}, "other_low_forms": [{"r²SCAN_energy_over_the_given_form_J_m2": 0.012, "r²SCAN_specific_resistance_fOhm_m2": 2.34}], "with_copper_for_comparison": {"Cu(111) | 3 atomic planes of Ta-terminated rock-salt TaN(111) | Cu(111)": {"specific_resistance_fOhm_m2": {"r²SCAN": 0.995, "PBEsol": 1.0, "LAK": 0.983}, "work_of_adhesion_J_m2": {"r²SCAN": 4.01, "PBEsol": 4.2, "RPBE": 3.21}, "notes": ["These values are for the TaN's ideal Ta face. The lowest form that we found with N moved out from beneath such a face (1 N at the lower face, where each plane has 9 sites) is 0.08 J/m² higher in r²SCAN (2% of that interface's work)."]}}, "bonds_and_charges_in_r²SCAN": {"lower Mo | TaN": {"spacing_of_the_two_first_layers_A": 2.4, "their_ranges_of_heights_A": [0.08, 0.17], "pairs_of_the_two_materials": {"Mo-N": {"shortest_A": 3.67}, "Mo-Ta": {"shortest_A": 2.62, "within_3.48_A": {"per_nm2": 35.7, "mean_A": 2.97}}}, "atoms_at_the_interface": {"lower Mo": {"Mo": {"atoms": 6, "mean_bader_charge_e": -0.13}}, "TaN": {"Ta": {"atoms": 5, "mean_bader_charge_e": 1.08}}}}, "TaN | upper W": {"spacing_of_the_two_first_layers_A": 2.41, "their_ranges_of_heights_A": [0.18, 0.04], "pairs_of_the_two_materials": {"N-W": {"shortest_A": 3.69}, "Ta-W": {"shortest_A": 2.64, "within_3.48_A": {"per_nm2": 40.4, "mean_A": 3.03}}}, "atoms_at_the_interface": {"TaN": {"Ta": {"atoms": 5, "mean_bader_charge_e": 1.14}}, "upper W": {"W": {"atoms": 6, "mean_bader_charge_e": -0.18}}}}, "the leads' deeper relaxed planes": {"lower Mo": {"Mo": {"atoms": 12, "mean_bader_charge_e": 0.01}}, "upper W": {"W": {"atoms": 12, "mean_bader_charge_e": 0.01}}}, "net_bader_charge_e_per_nm2": {"lower Mo": -1.8, "TaN": 4.4, "upper W": -2.6}}, "notes": ["These values are for the TaN's ideal Ta face. The lowest form that we found with N moved out from beneath such a face (1 N at the lower face, where each plane has 5 sites) is 0.16 J/m² lower in r²SCAN (3% of that interface's work). Its resistance in fΩ m² is 2.13 in r²SCAN, 1.98 in PBEsol and 2.36 in LAK. Parting that form where it has such N takes 4.75 J/m² in r²SCAN, counted to bare TaN that keeps the moved N, and not to the ideal bare face, which mostly lies higher."], "structure": {"about": "The relaxed slab. Its first 12 atoms and its next 12 are perfect crystal, which the lower and the upper lead continue.", "cell_A": [[5.4452, 0.0, 0.0], [-2.7226, 7.7269, 0.0], [0.0, 0.0, 39.0]], "atoms_A": [["Mo", -1.815, 5.151, 8.729], ["Mo", 0.0, 0.0, 8.729], ["Mo", -0.908, 2.576, 8.729], ["Mo", 0.908, 5.151, 8.729], ["Mo", 2.723, 0.0, 8.729], ["Mo", 1.815, 2.576, 8.729], ["Mo", -0.908, 6.439, 6.5], ["Mo", 0.908, 1.288, 6.5], ["Mo", 0.0, 3.863, 6.5], ["Mo", 1.815, 6.439, 6.5], ["Mo", 3.63, 1.288, 6.5], ["Mo", 2.723, 3.863, 6.5], ["W", 4.011, 2.614, 29.497], ["W", 1.289, 2.614, 29.497], ["W", 3.104, 0.039, 29.497], ["W", 0.381, 0.039, 29.497], ["W", -0.526, 5.19, 29.497], ["W", 2.196, 5.19, 29.497], ["W", 3.104, 3.902, 31.749], ["W", 0.381, 3.902, 31.749], ["W", 2.196, 1.326, 31.749], ["W", 4.919, 1.326, 31.749], ["W", -1.434, 6.478, 31.749], ["W", 1.289, 6.478, 31.749], ["Mo", 0.931, 1.186, 15.38], ["Mo", -0.062, 3.826, 15.455], ["Mo", -0.849, 6.444, 15.415], ["Mo", 3.675, 1.375, 15.42], ["Mo", 2.646, 3.906, 15.46], ["Mo", 1.808, 6.433, 15.406], ["Mo", 1.803, 2.583, 13.181], ["Mo", 0.904, 5.152, 13.189], ["Mo", 0.016, 7.712, 13.169], ["Mo", -0.912, 2.583, 13.2], ["Mo", -1.816, 5.148, 13.176], ["Mo", 0.003, -0.002, 13.18], ["Mo", 2.719, 3.865, 10.969], ["Mo", 1.816, 6.438, 10.958], ["Mo", 3.631, 1.29, 10.96], ["Mo", -0.002, 3.862, 10.958], ["Mo", -0.907, 6.436, 10.961], ["Mo", 0.907, 1.288, 10.966], ["Ta", 0.653, 1.991, 17.855], ["Ta", 3.505, 3.429, 17.905], ["Ta", 0.772, 5.021, 17.737], ["Ta", -2.054, 6.543, 17.822], ["Ta", 3.338, 0.273, 17.777], ["N", 1.578, 3.493, 19.091], ["N", -1.126, 5.067, 19.085], ["N", 1.589, 6.558, 19.071], ["N", 1.603, 0.389, 19.067], ["N", 4.356, 1.729, 19.048], ["Ta", 2.599, 1.996, 20.261], ["Ta", -0.339, 3.427, 20.239], ["Ta", 2.394, 5.032, 20.415], ["Ta", -0.204, 6.563, 20.327], ["Ta", 5.314, 0.267, 20.365], ["W", -1.474, 6.476, 22.742], ["W", 1.295, 6.484, 22.748], ["W", 3.163, 3.853, 22.71], ["W", 0.45, 3.95, 22.713], ["W", 2.153, 1.252, 22.755], ["W", 4.869, 1.396, 22.72], ["W", 0.365, 0.031, 25.005], ["W", 3.097, 0.038, 25.001], ["W", 2.203, 5.191, 24.995], ["W", -0.524, 5.187, 25.001], ["W", 1.293, 2.616, 24.998], ["W", 4.013, 2.619, 24.988], ["W", 4.918, 1.327, 27.242], ["W", 2.195, 1.326, 27.237], ["W", 1.287, 6.476, 27.243], ["W", -1.434, 6.475, 27.241], ["W", 0.382, 3.902, 27.235], ["W", 3.104, 3.901, 27.243]]}, "forms_with_N_moved_into_an_interface": {"method": "A separate search moved N from the plane just beneath either Ta face into the interface, and left vacancies. An N counts as moved if it ends beyond the outer Ta plane's mean height. In 360 relaxations, the learned potentials PET-MAD-XS and PET-MAD varied how many moved, their places and the crystals' translation. r²SCAN relaxed their lowest form for 2 counts of moved N. The share between the two faces is the potentials' choice, and an energy covers both. N wasn't taken from deeper planes or dissolved in a neighbour, so a lower form may well exist, and no barrier was calculated. The single points, transmissions and partings are made as for the given form, and the last two only where this one is lower.", "r²SCAN_energy_over_the_lowest_ideal_form_on_the_relaxations'_k_points_J_m2": {"1 N at the lower face and 0 at the upper": -0.15, "2 N at the lower face and 0 at the upper": -0.06}, "the_lowest": {"form": "At lower Mo | TaN, 1 N, for a plane's 5, lies 1.1 Å beyond the mean height of the TaN's outer Ta plane, and 2.1 Å from the nearest atom (Mo) of the other material.", "single_point_energy_over_the_given_form_J_m2": {"r²SCAN": -0.16, "PBEsol": -0.16, "RPBE": -0.15}, "specific_resistance_fOhm_m2": {"r²SCAN": 2.13, "PBEsol": 1.98, "LAK": 2.36}, "work_of_adhesion_with_the_moved_N_left_on_the_TaN_J_m2": {"lower Mo | TaN": {"r²SCAN": 4.75, "PBEsol": 4.98, "RPBE": 4.06}}, "notes": ["Its work is counted to a bare face that keeps that N, whereas the given form's is counted to the ideal one. So it can be the smaller though this stack is lower, and a cut that takes the N from the TaN wasn't tried.", "The TaN's distortion and the other material's face can change too, so the changes in energy and resistance needn't be the moved N's alone."], "structure": {"about": "The relaxed slab. Its first 12 atoms and its next 12 are perfect crystal, which the lower and the upper lead continue.", "cell_A": [[5.4452, 0.0, 0.0], [-2.7226, 7.7269, 0.0], [0.0, 0.0, 39.0]], "atoms_A": [["Mo", -1.815, 5.151, 8.729], ["Mo", 0.0, 0.0, 8.729], ["Mo", -0.908, 2.576, 8.729], ["Mo", 0.908, 5.151, 8.729], ["Mo", 2.723, 0.0, 8.729], ["Mo", 1.815, 2.576, 8.729], ["Mo", -0.908, 6.439, 6.5], ["Mo", 0.908, 1.288, 6.5], ["Mo", 0.0, 3.863, 6.5], ["Mo", 1.815, 6.439, 6.5], ["Mo", 3.63, 1.288, 6.5], ["Mo", 2.723, 3.863, 6.5], ["W", -0.324, 1.405, 29.512], ["W", 2.399, 1.405, 29.512], ["W", 1.491, 6.556, 29.512], ["W", -1.232, 6.556, 29.512], ["W", 0.583, 3.98, 29.512], ["W", 3.306, 3.98, 29.512], ["W", 4.214, 2.692, 31.764], ["W", 1.491, 2.692, 31.764], ["W", 3.306, 0.117, 31.764], ["W", 0.584, 0.117, 31.764], ["W", -0.324, 5.268, 31.764], ["W", 2.399, 5.268, 31.764], ["Mo", 1.069, 1.281, 15.434], ["Mo", -0.179, 3.812, 15.361], ["Mo", -0.916, 6.408, 15.473], ["Mo", 3.767, 1.237, 15.448], ["Mo", 2.621, 3.921, 15.436], ["Mo", 1.809, 6.441, 15.447], ["Mo", 1.822, 2.567, 13.175], ["Mo", 0.898, 5.156, 13.188], ["Mo", 0.018, 7.715, 13.203], ["Mo", 4.529, 2.567, 13.198], ["Mo", -1.823, 5.169, 13.164], ["Mo", -2.699, 7.717, 13.177], ["Mo", 2.72, 3.862, 10.96], ["Mo", 1.811, 6.444, 10.959], ["Mo", 3.629, 1.285, 10.963], ["Mo", -0.001, 3.86, 10.957], ["Mo", -0.906, 6.437, 10.957], ["Mo", 0.909, 1.28, 10.969], ["Ta", 0.274, 1.559, 17.961], ["Ta", 3.009, 2.958, 17.917], ["Ta", 0.367, 4.626, 17.848], ["Ta", 3.026, 6.055, 17.87], ["Ta", 0.224, 7.672, 17.802], ["N", 1.202, 3.006, 16.77], ["N", -1.489, 4.567, 19.086], ["N", 1.178, 6.141, 19.143], ["N", -1.593, 7.668, 19.054], ["N", 3.935, 1.43, 19.155], ["Ta", 2.157, 1.437, 20.393], ["Ta", -0.484, 3.073, 20.282], ["Ta", 2.064, 4.432, 20.304], ["Ta", -0.677, 6.171, 20.358], ["Ta", 2.077, 7.618, 20.342], ["W", -0.261, 5.196, 22.757], ["W", 2.453, 5.343, 22.74], ["W", 4.116, 2.686, 22.745], ["W", 1.419, 2.721, 22.748], ["W", 3.299, 0.112, 22.738], ["W", 0.62, 0.126, 22.76], ["W", -1.219, 6.563, 25.018], ["W", 1.495, 6.558, 25.006], ["W", 3.301, 3.981, 25.015], ["W", 0.586, 3.976, 25.009], ["W", 2.392, 1.401, 25.012], ["W", -0.332, 1.406, 25.02], ["W", 0.582, 0.118, 27.255], ["W", 3.306, 0.117, 27.259], ["W", 2.398, 5.269, 27.253], ["W", -0.323, 5.27, 27.257], ["W", 1.49, 2.693, 27.26], ["W", 4.212, 2.692, 27.252]]}}}, "run_times": ["r²SCAN relaxation of a bulk crystal, in our DFT code, 3 runs (1 to 2 atoms): 4 to 6 s each on 8 vCPUs (AMD EPYC).", "r²SCAN relaxation of the bulk crystals on their common plane lattice, in our DFT code (2 atoms): 50 s on 16 vCPUs (AMD EPYC).", "search for the stack's forms with the learned potentials PET-MAD-XS and PET-MAD, 2 runs (75 atoms): 380 to 584 s each on 16 vCPUs (AMD EPYC).", "r²SCAN relaxation of the stack, in our DFT code, 3 runs (75 atoms): 469 to 1,880 s each on 16 vCPUs (AMD EPYC).", "r²SCAN single point, in our DFT code, in which at least one calculation stopped for want of memory, 3 runs: 505 to 760 s each on 16 vCPUs (AMD EPYC, Intel Xeon).", "r²SCAN single point, in our DFT code (75 atoms): 2,027 s on 32 vCPUs (Intel Xeon).", "r²SCAN single point, in our DFT code, 2 runs (75 atoms): 63 to 66 s each on one H100.", "r²SCAN relaxation of one of the parted halves, in our DFT code, 4 runs (30 to 45 atoms): 39 to 464 s each on 16 vCPUs (AMD EPYC, Intel Xeon).", "r²SCAN single point, in our DFT code, 5 runs (30 to 45 atoms): 705 to 1,319 s each on 16 vCPUs (AMD EPYC, Intel Xeon).", "PBEsol relaxation of a bulk crystal, in our DFT code (1 atoms): 5 s on 8 vCPUs (AMD EPYC).", "PBEsol relaxation of a bulk crystal, in our DFT code (1 atoms): 8 s on 16 vCPUs (AMD EPYC).", "PBEsol single point, in our DFT code, 5 runs (30 to 45 atoms): 267 to 945 s each on 16 vCPUs (AMD EPYC, Intel Xeon).", "RPBE relaxation of a bulk crystal, in our DFT code (1 atoms): 5 s on 8 vCPUs (AMD EPYC).", "RPBE relaxation of a bulk crystal, in our DFT code (1 atoms): 7 s on 16 vCPUs (AMD EPYC).", "RPBE single point, in our DFT code, 5 runs (30 to 45 atoms): 329 to 642 s each on 16 vCPUs (AMD EPYC, Intel Xeon).", "PBEsol single point, in our DFT code, in which at least one calculation stopped for want of memory, 2 runs: 240 to 532 s each on 16 vCPUs (AMD EPYC, Intel Xeon).", "PBEsol single point, in our DFT code (75 atoms): 406 s on 32 vCPUs (AMD EPYC).", "RPBE single point, in our DFT code, in which at least one calculation stopped for want of memory, 2 runs: 236 to 345 s each on 16 vCPUs (AMD EPYC, Intel Xeon).", "RPBE single point, in our DFT code, 2 runs (75 atoms): 36 to 40 s each on one H100.", "r²SCAN transmission in our DFT code, 3 runs (135 atoms): 69 to 73 s each on one H100.", "PBEsol transmission in our DFT code, 2 runs (135 atoms): 69 to 76 s each on one H100.", "LAK transmission in our DFT code, 2 runs (135 atoms): 79 to 85 s each on one H100.", "PBEsol+SOC transmission in our DFT code (135 atoms): 285 s on one H100.", "search for forms with N moved into an interface with the learned potentials PET-MAD-XS and PET-MAD (75 atoms): 277 s on 16 vCPUs (Intel Xeon).", "r²SCAN relaxation of the stack, in our DFT code, 2 runs (75 atoms): 32 to 44 s each on one H100.", "PBEsol single point, in our DFT code (75 atoms): 40 s on one H100.", "r²SCAN relaxation of one of the parted halves, in our DFT code (45 atoms): 29 s on one H100."]}